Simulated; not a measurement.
{"molecule": "SiH(NiPr2)", "what": "The cross section and rate for the ionisation of (diisopropylamido)hydridosilicon by electrons, with its polarisability, in the gas", "formula": "C6H15NSi", "ligands": {"NiPr2": "diisopropylamido"}, "about": "Each species is calculated as one molecule in vacuum, in its lowest form found. Molecules are chosen to fill series, and some have never been made.", "series": ["The ions of MH(NiPr2), in the gas", "The ions of SiHX, in the gas", "The ions of SiHₙ(NiPr2), in the gas"], "method": {"structure": "The lowest form found of the neutral, a singlet, from starts that the learned potential OrbMol-v2 proposed. It was relaxed in ωB97X-D3(BJ), in PySCF.", "cross_section": "The binary-encounter-Bethe (BEB) model of Kim and Rudd (Phys. Rev. A 50, 3954), a formula with no fitted constant, on the binding and kinetic energies of Hartree–Fock orbitals from PySCF 2.15.1. Those are in def2-TZVP. The level with the largest share (96%) of the orbital that ωB97X-D3(BJ)'s ion lacks is moved to ωB97M-V's vertical ionisation energy, as is any that lies above that, and the others keep Hartree–Fock's energies, which are often too deep. The rates depend strongly on those levels, so they're rougher than the peak. It's the total over all the ions that a collision gives, but leaves out excitation followed by autoionisation. Orbitals of like energies are listed together. Atoms beyond Ne have that basis uncontracted, and SBKJC core potentials, after Huo and Kim (Chem. Phys. Lett. 319, 576). Ionisation from those cores is left out.", "on_G₀W₀'s_levels": "The same sum, on ωB97X-D3(BJ)'s orbitals in that basis, with their binding energies from PySCF's G₀W₀ (density-fitted, by analytic continuation), and with no level moved. Each estimates a band of the photoelectron spectrum, without spin–orbit coupling, though beyond about 20 eV a real band often breaks up into satellites. Levels that DFT puts deeper than 40 eV only keep DFT's energies, and are marked so. A level's make-up is Löwdin's, in the free atoms' orbitals.", "dipole_and_polarisability": "ωB97M-V without its VV10 term, in PySCF, with all electrons in x2c-TZVPPall and diffuse functions. The polarisability is the electronic part alone, from the dipole in small static fields."}, "checks_against_measurements": ["On 13 measured peak cross sections of main-group molecules (etchants, CO2 and halides of Si, Ga, Ge and Sn), BEB on Hartree–Fock's levels is off by a mean of 1.54 Å² (20.6%), and it misses the limits that were set beforehand (20% in values, 50% in their differences, and 85% of those with the right sign). Its mean signed error is -9.8%, and its largest is 3.71 Å². Its differences between related molecules are 38% off, and 10 of the 11 that are clearly not zero have the right sign. On those 13, BEB on G₀W₀'s levels is off by 22.7%, and misses the limits too. On 7 more (alcohols, oxides of nitrogen and C2H2), which are too few to judge, the two are off by 12.5% and 20.6%, or 16.1% and 19.5% with a rough value for SiMe4.", "The rates, and the cross sections away from the peak, aren't checked.", "On 240 measured photoelectron bands up to 20 eV, of 50 small closed-shell molecules with no metal (matched in order), G₀W₀ is off by a mean of 0.24 eV (1.6%) and at most 1.0 eV, which passes the limit of 3% that was set beforehand. On 58 measured first bands of closed shells, many with heavy atoms, G₀W₀ is off by a mean of 0.15 eV (1.3%) and at most 0.5 eV, which passes the limit of 3% that was set beforehand. Radicals' aren't checked.", "On 16 measured polarisabilities (of hydrides, halides, three metallocenes and OsO4), ωB97M-V is off by a mean of 0.31 Å³ (3.6%), which passes the limit of 6% that was set beforehand, as do its trends. It had no case like this one, so this counts as unchecked."], "vertical_ionisation_energy_eV": {"ωB97M-V": 8.22, "PBE0-D3(BJ)": 8.02, "r²SCAN-D4": 7.9, "B2GP-PLYP-D3(BJ)": 8.07, "CCSD(T)": 8.2}, "Hartree–Fock_orbitals_[binding_eV,kinetic_eV,electrons]": [[8.5, 14.1, 2, "moved to the ionisation energy"], [10.1, 41.1, 2], [12.0, 33.4, 2], [12.8, 34.5, 2], [13.1, 34.0, 2], [13.7, 30.8, 4], [14.1, 28.7, 2], [14.6, 27.4, 4], [15.3, 28.1, 2], [15.4, 23.8, 2], [16.2, 27.9, 4], [16.5, 24.3, 2], [17.5, 28.9, 2], [18.5, 28.7, 2], [21.1, 33.1, 2], [22.4, 34.5, 2], [25.4, 34.9, 4], [27.1, 39.4, 2], [28.9, 36.3, 2], [33.0, 44.0, 2], [305.7, 435.9, 12], [423.2, 601.9, 2]], "BEB_cross_section_Å²": {"10 eV": 0.596, "12 eV": 1.43, "15 eV": 3.25, "20 eV": 7.93, "30 eV": 14.8, "50 eV": 20.4, "70 eV": 21.5, "100 eV": 20.8, "200 eV": 16.3, "500 eV": 9.44, "1000 eV": 5.69}, "its_peak": {"eV": 72, "Å²": 21.5}, "BEB_rate_coefficient_for_Maxwellian_electrons_m³_per_s": {"kT = 2 eV": {"value": 8e-16, "with_the_methods'_highest_and_lowest_ionisation_energies": [8e-16, 9.5e-16]}, "kT = 3 eV": {"value": 5.2e-15, "with_the_methods'_highest_and_lowest_ionisation_energies": [5.2e-15, 5.8e-15]}, "kT = 5 eV": {"value": 3e-14, "with_the_methods'_highest_and_lowest_ionisation_energies": [3e-14, 3.2e-14]}, "kT = 10 eV": {"value": 1.5e-13, "with_the_methods'_highest_and_lowest_ionisation_energies": [1.5e-13, 1.6e-13]}}, "on_G₀W₀'s_levels": {"G₀W₀_levels_[binding_eV,kinetic_eV,electrons,make-up]": [[8.4, 15.0, 2, "53% Si 3p, 28% Si 3s"], [9.2, 41.3, 2, "59% N 2p"], [11.2, 34.3, 2, "36% C 2p, 35% H 1s"], [12.0, 34.9, 2, "52% C 2p, 36% H 1s"], [12.3, 34.5, 2, "73% C 2p, 25% H 1s"], [12.9, 31.6, 4, "52% C 2p, 34% H 1s"], [13.2, 29.6, 2, "47% C 2p, 34% H 1s"], [13.8, 28.0, 4, "60% C 2p, 37% H 1s"], [14.4, 28.8, 2, "70% C 2p, 27% H 1s"], [14.5, 25.1, 2, "44% C 2p, 39% H 1s"], [15.0, 28.4, 4, "62% C 2p, 24% H 1s"], [15.3, 24.4, 2, "53% C 2p, 27% H 1s"], [16.1, 29.4, 2, "53% C 2p"], [16.9, 30.0, 2, "50% C 2p, 22% H 1s"], [18.9, 32.8, 2, "23% H 1s, 23% C 2p"], [20.1, 35.0, 2, "28% C 2s, 27% H 1s"], [22.5, 35.8, 4, "48% C 2s, 33% H 1s"], [23.6, 40.3, 2, "39% C 2s, 22% H 1s"], [25.1, 37.2, 2, "61% C 2s, 21% H 1s"], [27.9, 44.5, 2, "38% N 2s, 31% C 2s"], [279.8, 435.5, 12, "99% C 1s", "DFT's"], [392.2, 601.4, 2, "100% N 1s", "DFT's"]], "BEB_cross_section_Å²": {"10 eV": 0.586, "12 eV": 1.52, "15 eV": 3.96, "20 eV": 9.48, "30 eV": 17.2, "50 eV": 23.1, "70 eV": 24.0, "100 eV": 23.0, "200 eV": 17.9, "500 eV": 10.3, "1000 eV": 6.2}, "its_peak": {"eV": 69, "Å²": 24.0}, "BEB_rate_coefficient_for_Maxwellian_electrons_m³_per_s": {"kT = 2 eV": 8.6e-16, "kT = 3 eV": 6e-15, "kT = 5 eV": 3.6e-14, "kT = 10 eV": 1.8e-13}, "agreement": "Its first level, at 8.43 eV, is 3% above ωB97M-V's vertical ionisation energy. Its peak is 12% above that on Hartree–Fock's levels, and its rate at kT = 3 eV is 14% above theirs."}, "in_ωB97M-V": {"dipole_moment_D": 2.22, "mean_polarisability_Å³": 17.3}, "atoms_in_ωB97X-D3(BJ)_Å": "Si 0.000 0.000 0.000; H 0.374 -0.391 -1.428; C 3.198 -0.945 -0.721; C 2.256 -1.753 0.171; C 1.633 -2.938 -0.569; N 1.221 -0.895 0.787; C 1.258 -0.811 2.261; C 0.982 -2.163 2.921; C 2.550 -0.167 2.769; H 2.652 -0.520 -1.577; H 4.005 -1.585 -1.112; H 3.654 -0.118 -0.155; H 2.861 -2.166 0.994; H 0.984 -3.519 0.104; H 2.418 -3.607 -0.958; H 1.027 -2.589 -1.419; H 0.427 -0.137 2.532; H 0.928 -2.050 4.016; H 0.025 -2.576 2.568; H 1.775 -2.897 2.704; H 3.435 -0.784 2.542; H 2.509 -0.039 3.862; H 2.694 0.823 2.309", "run_times": ["ωB97X-D3(BJ) relaxations of a neutral species, with its vibrations, and its single points in four functionals and with spin–orbit coupling, and its ions at that structure, its Hartree–Fock orbitals and its dipole in small fields, in PySCF (23 atoms): 981 s on 8 vCPUs (Intel Xeon).", "ωB97X-D3(BJ) single points of a neutral and its cation, with the neutral's Hartree–Fock orbitals and G0W0 levels, in PySCF (23 atoms): 103 s on 8 vCPUs (AMD EPYC)."]}